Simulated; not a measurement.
{"formula": "Ir2CrGa", "space_group": "P4/mmm", "property": "Mössbauer parameters", "of": {"nucleus": "193Ir"}, "method": {"name": "r²SCAN", "program": "dft", "known_error": "These runs use the DFT code's usual PAW data, as the ground state did."}, "notes": ["The hyperfine field rests on the calculated magnetic order, leaves out its orbital and dipolar parts, which can be as large, and isn't given as a value. It has hardly been tested at this nucleus, and may be several times off.", "Spin–orbit coupling is left out, which can move the gradients at and beside Ir. In our tests it moved some heavy elements' by next to nothing, and Bi's in Bi₂Se₃ by over half.", "The gradients are those of the magnetic state, whose order, uneven filling of the orbitals or slight distortion can give a site a gradient or an asymmetry that the structure's symmetry forbids.", "The remaining notes are on the crystal's structure and ground state.", "r²SCAN can give a metal moments that are too large, or that the real one lacks, and can choose the wrong order."], "structure": {"cell": {"a": 2.834, "c": 6.829}, "sites": [["Ir", "2g", 0, 0, 0.2544], ["Cr", "1c", 0.5, 0.5, 0], ["Ga", "1d", 0.5, 0.5, 0.5]], "relaxed_in": "r²SCAN", "starting_structure": "a calculated one from the Alexandria database"}, "values": {"sites": {"Ir": {"isomer_shift_mm_per_s": 0.14, "quadrupole_splitting_mm_per_s": 2.62, "Vzz_1e21_V_per_m2": 17.0, "asymmetry": 0, "Vzz_axis": "along c", "contact_hyperfine_field_T": null}}}, "ground_state": {"method": "r²SCAN", "program": "dft", "energy_above_hull_meV_per_atom": 0, "magnetic_order": "antiferromagnetic"}, "notes_on_the_results": {"notes": ["The parameters are for atoms at rest. Velocities are for the γ ray of 73 keV. The splitting has the sign of eQVzz, for the ground level's tabulated quadrupole moment Q of +751 mb (Stone, IAEA, INDC(NDS)-0833, 2021).", "At Ir the calculation gives a contact hyperfine field of zero.", "By Löwdin's projections in the DFT code, Ir's d orbitals hold 8.06 electrons, and dxy + dx²−y² − (dxz + dyz)/2 − dz² is −0.08, with z along the axis of Vzz. These counts move charge from anions to cations, so they compare only between sites with like neighbours, and to about 0.03 electron. A positive imbalance makes Vzz more positive, but uneven p orbitals, which aren't counted, often outweigh it.", "The isomer shift is against Ir metal, from the density at the nucleus by a straight line that is fitted to the measured shifts of 7 sites. So few sites make the known error itself unsure, and five of them are complex ions, which we calculated in salts of our own choice."]}, "run_times": {"this_property": ["r²SCAN single point with electric field gradients (8 atoms, 3,888 k-points, spin-polarised): 59 s on 16 vCPUs (Intel Xeon).", "r²SCAN single point with electric field gradients on a coarser k-mesh as a check (8 atoms, 1,728 k-points, spin-polarised): 3.4 min on 4 vCPUs (Intel Xeon).", "r²SCAN single point (8 atoms, 800 k-points, spin-polarised): 30 s on 4 vCPUs (AMD EPYC).", "Together these used 31 vCPU-minutes."]}}